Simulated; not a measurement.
{"formula": "NaIrAs", "space_group": "P4/nmm", "property": "orbital make-up of the electronic states", "method": {"name": "r²SCAN, with Löwdin's projections of the states", "program": "our DFT code", "known_error": "In our tests on 61 crystals, our DFT code and VASP agreed within 0.05 eV on a centre and 1 point on a share nine times in ten, but another choice of orbitals often changes a share by 10 to 60% of itself, and typically moves a centre by 0.1 eV, or by 0.3 for an early metal's d and 0.7 for a metal's p."}, "notes": ["Our DFT code projects the states on free atoms' orbitals, made orthogonal by Löwdin's method, and our own script averages over energy, so counts and shares are approximate.", "A shell's centre is the mean energy of the middle 80% of its filled states, over all its element's atoms, and its marks are the means around their 10% and 90% points. Its count includes its share of the bonds, so a formally empty shell has one too.", "Energies are from the Fermi level, and states are counted down to −12 eV, or −17 for As 4s and As 4p. A shell may have gaps between its marks, so its centre is a mean and needn't be a level. Weight in a distant band can pull a mark far out, and the centre too.", "Densities of states are of both spins, and are converged to about 5%, except beside narrow peaks and in dips. Those at the Fermi level are averaged over about 0.1 eV, so beside a steep edge they take in its tail.", "The rest of the states lies in shells that aren't named, such as most elements' outer s, or in no orbital, as between the atoms. Most metals' empty p shells aren't projected on, so their neighbours' counts and shares take in part of that weight.", "These states are calculated without spin–orbit coupling, which would split Ir 5d."], "values": {"filled_shells": {"Ir 5d": {"electrons_per_atom": 7.9, "centre_eV": -3.59, "lower_mark_eV": -6.1, "upper_mark_eV": -1.5}, "As 4s": {"electrons_per_atom": 1.7, "centre_eV": -12.35, "lower_mark_eV": -13.4, "upper_mark_eV": -6.4}, "As 4p": {"electrons_per_atom": 3.8, "centre_eV": -4.75, "lower_mark_eV": -6.8, "upper_mark_eV": -1.5}}, "states_at_the_fermi_level_per_eV_per_atom": 0.64, "mean_states_per_eV_per_atom_in_ranges_from_the_fermi_level": {"−1.5 to 0 eV": 0.28, "−0.3 to 0 eV": 0.47, "0 to 0.3 eV": 0.52, "0 to 1.5 eV": 0.55}, "shares_at_the_fermi_level_percent": {"Ir 5d": 38, "As 4p": 31, "As 4s": 5, "the rest": 26}, "states_at_the_fermi_level_per_eV_per_atom_of_its_element": {"Ir 5d": 0.72, "As 4s": 0.09, "As 4p": 0.6}}, "structure": {"origin_choice": 2, "cell": {"a": 4.053, "c": 6.973}, "sites": [["Na", "2c", 0.25, 0.25, 0.3439], ["Ir", "2a", 0.75, 0.25, 0], ["As", "2c", 0.25, 0.25, 0.7943]], "relaxed_in": "r²SCAN", "starting_structure": "a calculated one from the Alexandria database"}, "ground_state": {"method": "r²SCAN", "program": "our DFT code", "energy_above_hull_meV_per_atom": 20, "magnetic_order": "none"}, "notes_on_the_results": {"notes": ["Within 1.5 eV of the Fermi level the density of states, per eV and atom and averaged over about 0.1 eV, is highest (0.92) at +0.95 eV. It stays above half of that from +0.68 to +1.28 eV. Within 1.5 eV of the Fermi level it is lowest (0.17) at −0.80 eV."]}, "run_times": {"this_property": ["Our DFT code, r²SCAN single point with density of states (6 atoms, 405 k-points, 2,560-point k-mesh for the density of states): 44 s on 4 vCPUs (Intel Xeon)."]}}